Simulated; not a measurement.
{"formula": "YBiIrO6", "space_group": "P-31c", "property": "magnetocrystalline anisotropy and orbital moments", "method": {"name": "r²SCAN with spin–orbit coupling, in the projected form, by second variation", "program": "dft", "known_error": "Our tests hardly cover such a crystal, and so don't give its error. r²SCAN has no unique form for spins that can tilt. On 60 random magnets with small cells, in the DFT code but with older PAW data and coarser k-meshes, the spin–orbit part in its multicollinear form, which we trust less, differed from the projected form's by a median of 21%, and had the other sign for 6. In the projected form, second variation came within 10% of self-consistent runs for 56 of the 58 of those that had both."}, "notes": ["These values belong to the calculated collinear order, which may well not be the real one, and another order would have others.", "With so heavy an element, second variation can be a third off a self-consistent result.", "With 4d and 5d ions we have set three insulators against measurements, whose sizes are uncertain by a factor of two or three. For SrRu₂O₆ and NaOsO₃ r²SCAN gave the measured easy axis, but a smaller size, by up to about five times, or fifteen with canting left out. For (NH₄)₂ReF₆, with rubidium standing in for its ammonium, it gave about twice the size that a powder's susceptibility suggests, and the other sign.", "The anisotropy is for 0 K, and includes the dipolar energy. We haven't tested the orbital moments against measurements.", "The remaining notes are on the crystal's structure and ground state.", "The ground state's two gaps alone don't show whether spin–orbit coupling has inverted the bands.", "With spin–orbit coupling a gap in r²SCAN is usually too narrow, unless the bands are inverted, so it needn't be nearer the real one than the gap without.", "The magnetic orders were compared without spin–orbit coupling, which is strong on Ir, and can change which is lowest.", "r²SCAN can choose the wrong magnetic order, or give one to a crystal that really has none."], "caution": "The crystal's structure or ground state is in some doubt; see the notes after the results.", "values": {"anisotropy_constant_MJ_per_m3": 7.95, "anisotropy_energy_meV_per_magnetic_atom": 6.2, "easy_axis": "c", "direction_is_clear_of_the_known_error": null, "orbital_moments_μB": {"spins along c": {"Ir": -0.009, "O": 0.01}, "spins along [1 −1 0]": {"Ir": -0.02, "O": 0.009}}}, "structure": {"cell": {"a": 5.529, "c": 9.447}, "sites": [["Y", "2c", "1/3", "2/3", 0.25], ["Bi", "2b", 0, 0, 0], ["Ir", "2d", "2/3", "1/3", 0.25], ["O", "12i", 0.0413, 0.3787, 0.6346]], "relaxed_in": "r²SCAN", "starting_structure": "a calculated one from the Alexandria database"}, "ground_state": {"method": "r²SCAN", "program": "dft", "energy_above_hull_meV_per_atom": 85, "magnetic_order": "antiferromagnetic"}, "notes_on_the_results": {"notes": ["In the calculated order, spins are parallel out to 5.53 Å, and opposed in all of the Ir–Ir pairs at 5.70 Å and in all at 7.94 Å. The real crystal's pattern can be another.", "These values may be far off, even in sign, since it is an insulator whose Ir has a d orbital of the minority spin that is 55% full.", "Spin–orbit coupling is added to the collinear state by second variation. In r²SCAN the spin moments within atomic spheres are Ir ±1.06, O ±0.15 μB. Without spin–orbit coupling, and on a rough k-mesh, the gap is about 0.3 eV.", "The easy axis comes out as c. Spins at right angles to it, along [1 −1 0], cost 6.21 meV per magnetic atom more, so K = 7.95 MJ/m³, to within about 0.20 from the k-points and their smearing.", "In meV per magnetic atom, the energy along [1 −1 0] less that along c is made of +6.22 from spin–orbit coupling in second variation and −0.02 from the dipolar fields between the atoms (without a sample's shape). Half the change in each element's spin–orbit energy is Y +0.21, Bi −0.88, Ir +6.16, O −0.01. That splits what two elements cause together equally between them, and would add up to the first part if second order were exact.", "Orbital moments are means over a site's atoms, projected on orthogonalised (Löwdin) atomic orbitals, in second variation, and positive where parallel to the atom's spin.", "The dipolar part is summed over the spin density of the run without spin–orbit coupling. It leaves out each atom's field on itself, taking an atom to be all the points that lie nearest to it. With touching spheres as the atoms, it would be −0.01 meV per magnetic atom, in place of −0.02.", "In its projected form, r²SCAN sees the spin density only along the direction that is being tested, so a tilt of the spins away from that direction has no exchange field.", "The finest k-mesh has 600 points, with a smearing of 0.05 eV. The directions are compared by their free energies at that smearing. The PAW data and the cutoff, of 627 eV, are the defaults of the DFT code.", "The remaining notes are on the crystal's structure and ground state.", "Without a U, the gap in r²SCAN of a compound with moments on an open d shell can be several times too narrow."]}, "run_times": {"this_property": ["r²SCAN single point (18 atoms, 75 k-points, spin-polarised): 28 s on 4 vCPUs (Intel Xeon).", "NumPy and SciPy, dipolar sum over the spin density: 16 s on 4 vCPUs (Intel Xeon).", "r²SCAN single point with force-theorem magnetic anisotropy, continued from the converged state (18 atoms, 75 k-points, 600-point k-mesh for the non-self-consistent bands, spin-polarised): 3.2 min on 4 vCPUs (Intel Xeon).", "Together these used 16 vCPU-minutes."]}}